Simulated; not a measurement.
{"formula": "MnV2TeO7", "space_group": "P-1", "property": "electronic permittivity and Born charges", "method": {"name": "HSE06 perturbation theory, with the ions held, on the structure from r²SCAN+U (U = 1.7 eV on Mn and 1 eV on V), in its magnetic order", "program": "dft", "known_error": "In our tests of HSE06 on 15 magnetic insulators, beside four in which it gave no value or didn't finish, the electronic permittivity was typically 6% from the measured one, and no crystal's mean error was much over 10%, except in two compounds of Eu, whose values were 20 and 51% too high."}, "notes": ["The indices and the reflectance, at normal incidence, hold well below the gap and above the vibrations, and the polarisability is by Clausius and Mossotti's relation. A single permittivity is a mean over directions, and the single index and the reflectance follow from the mean electronic permittivity. The principal indices are listed lowest first, and the birefringence is their spread.", "Tensors have x along a and y in the plane of a and b, and a Born tensor is that of the atom at its site's listed position, with a row for each direction of the field. An element's sites are numbered in the structure's order.", "The structure's stability wasn't tested in HSE06.", "The values leave out spin–orbit coupling.", "The remaining notes are on the crystal's structure and ground state.", "In our tests on oxides, the gap in r²SCAN with a U missed measured ones by 0.5 eV on average, and was about as often too wide as too narrow.", "r²SCAN+U can choose the wrong magnetic order, or give one to a crystal that really has none."], "caution": "Some of these results are doubtful; see the notes after them.", "values": {"electronic_permittivity": 4.37, "refractive_index": 2.09, "principal_refractive_indices": [2.019, 2.075, 2.173], "birefringence": 0.153, "reflectance_below_the_gap": 0.124, "electronic_polarisability_Å3_per_formula_unit": 18.2, "electronic_permittivity_tensor": [[4.61, -0.2, 0.12], [-0.2, 4.16, -0.01], [0.12, -0.01, 4.34]], "born_charges_e": [{"site": "Mn", "mean": 2.57, "tensor": [[2.62, 0.14, 0.18], [0.01, 2.49, -0.25], [0.18, 0.27, 2.59]]}, {"site": "V1", "mean": 3.68, "tensor": [[4.15, 0.07, 0.11], [0.44, 3.66, 0.44], [-0.24, 0.4, 3.22]]}, {"site": "V2", "mean": 4.12, "tensor": [[4.05, -0.14, 0.46], [-0.36, 4.25, 0.16], [0.71, -0.22, 4.05]]}, {"site": "Te", "mean": 3.66, "tensor": [[5.06, -0.81, -0.71], [-0.75, 3.18, -0.32], [-0.56, -0.6, 2.74]]}, {"site": "O1", "mean": -1.69, "tensor": [[-1.31, 0.55, 0.55], [0.52, -1.8, -0.82], [0.58, -0.95, -1.97]]}, {"site": "O2", "mean": -2.1, "tensor": [[-3.59, 0.44, -0.35], [0.87, -1.8, 0.36], [0.28, 0.36, -0.9]]}, {"site": "O3", "mean": -2.19, "tensor": [[-2.09, -1.01, -0.45], [-1.03, -2.66, 0.08], [-0.45, 0.01, -1.81]]}, {"site": "O4", "mean": -1.98, "tensor": [[-1.84, 0.14, -0.82], [0.3, -1.06, 0.39], [-0.96, 0.17, -3.06]]}, {"site": "O5", "mean": -1.76, "tensor": [[-1.92, 0.25, 0.3], [0.27, -1.06, 0.19], [0.23, -0.26, -2.3]]}, {"site": "O6", "mean": -2.42, "tensor": [[-2.61, -0.42, 0.19], [-0.74, -2.91, -0.07], [0.11, 0.28, -1.74]]}, {"site": "O7", "mean": -1.88, "tensor": [[-2.54, 0.8, 0.54], [0.48, -2.29, -0.17], [0.11, 0.53, -0.82]]}]}, "structure": {"cell": {"a": 6.71, "b": 6.906, "c": 7.843, "alpha": 94.22, "beta": 113.66, "gamma": 114.83}, "sites": [["Mn", "2i", 0.0573, 0.4322, 0.3213], ["V", "2i", 0.0081, 0.0671, 0.8268], ["V", "2i", 0.4737, 0.6129, 0.8306], ["Te", "2i", 0.4452, 0.8088, 0.2143], ["O", "2i", 0.0529, 0.1317, 0.3474], ["O", "2i", 0.1542, 0.7568, 0.2463], ["O", "2i", 0.2345, 0.0911, 0.0852], ["O", "2i", 0.2509, 0.595, 0.6173], ["O", "2i", 0.2888, 0.7251, 0.9417], ["O", "2i", 0.3224, 0.3181, 0.8667], ["O", "2i", 0.3538, 0.5147, 0.2457]], "relaxed_in": "r²SCAN+U (U = 1.7 eV on Mn and 1 eV on V)", "starting_structure": "a measured one from the Crystallography Open Database"}, "ground_state": {"method": "r²SCAN+U", "program": "dft", "energy_above_hull_meV_per_atom": 0, "magnetic_order": "ferromagnetic"}, "notes_on_the_results": {"notes": ["Where the gap without exact exchange is narrow or closed, as it is here, HSE06's electronic permittivity can be far off."]}, "run_times": {"this_property": ["HSE06 single point (22 atoms, 36 k-points, spin-polarised): 12 min on 16 vCPUs (Intel Xeon).", "HSE06 DFPT permittivity and Born charges with their ground state (22 atoms, 36 k-points, further k-points of its own for the field's response, spin-polarised): 20 min on 32 vCPUs (Intel Xeon).", "Together these used 14 vCPU-hours."]}}